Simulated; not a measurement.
{"formula": "La3Mo4O16F", "space_group": "P-1", "property": "point defect", "of": {"defect": "S on F's site"}, "method": {"name": "HSE06 supercell at one k-point, with the atoms held where r²SCAN left them after a search in PBEsol, and corrected for its size", "program": "VASP 6.6.1, with our DFT code for the band gap and the permittivities, and pydefect 0.10.1 for the correction"}, "notes": ["Charges from +3 to −1 were calculated, in a supercell of 96 atoms whose images lie 9.4 Å apart. There, at one mean-value k-point, away from Γ, VASP relaxed 16 defect structures with PBEsol, and then, with r²SCAN, the best at each charge that the defect held. A relaxation stops, often at its first step in the second functional, once it is predicted to gain under 4 meV more in the first or 8 meV in the second, and that gain is counted. One that runs out of steps may have up to 50 meV left. The size correction (after Kumagai and Oba) uses a static permittivity of 11.8 to 14.1 by axis.", "In such a compound of Mo, HSE06's gap may be too wide as well as too narrow, and the levels' depths err with it.", "The remaining notes are on the crystal's structure and ground state.", "In a wide-gap oxide of Ti, V, Nb, Ta, Mo or W, the gap in r²SCAN is typically 0 to 15% below the measured edge of absorption, by our tests."], "caution": "Some of these results are doubtful; see the notes after them.", "values": {"host_band_gap_eV": 5.09, "stable_charges": [3, 1, -1], "further_charges_may_be_stable": true, "transition_levels": [{"charges": "+3/+1", "above_valence_band_eV": 2.73, "below_conduction_band_eV": 2.36}, {"charges": "+1/-1", "above_valence_band_eV": 3.2, "below_conduction_band_eV": 1.89}]}, "structure": {"cell": {"a": 7.255, "b": 7.461, "c": 14.74, "alpha": 102.36, "beta": 101.33, "gamma": 100.24}, "sites": [["La", "2i", 0.1085, 0.1643, 0.2389], ["La", "2i", 0.2162, 0.7206, 0.3774], ["La", "2i", 0.2797, 0.6555, 0.1052], ["Mo", "2i", 0.1603, 0.4255, 0.8309], ["Mo", "2i", 0.2286, 0.2598, 0.4883], ["Mo", "2i", 0.3089, 0.0918, 0.015], ["Mo", "2i", 0.4003, 0.9246, 0.6715], ["O", "2i", 0.0291, 0.7859, 0.2139], ["O", "2i", 0.0697, 0.2275, 0.5616], ["O", "2i", 0.0915, 0.5448, 0.9321], ["O", "2i", 0.1249, 0.543, 0.7412], ["O", "2i", 0.1429, 0.9613, 0.9081], ["O", "2i", 0.164, 0.4168, 0.4186], ["O", "2i", 0.191, 0.9176, 0.7151], ["O", "2i", 0.2086, 0.0572, 0.3921], ["O", "2i", 0.24, 0.3051, 0.0436], ["O", "2i", 0.2631, 0.9957, 0.1141], ["O", "2i", 0.3346, 0.8928, 0.5466], ["O", "2i", 0.3951, 0.388, 0.8611], ["O", "2i", 0.4349, 0.8498, 0.2765], ["O", "2i", 0.4505, 0.8272, 0.0001], ["O", "2i", 0.4635, 0.3375, 0.5595], ["O", "2i", 0.4752, 0.2444, 0.3], ["F", "2i", 0.2317, 0.4854, 0.2309]], "relaxed_in": "r²SCAN", "starting_structure": "a calculated one from the Materials Project"}, "ground_state": {"method": "r²SCAN", "program": "our DFT code", "energy_above_hull_meV_per_atom": 8, "magnetic_order": "none"}, "notes_on_the_results": {"notes": ["VASP then ran HSE06 on five of the defect's structures and on the perfect cell, with the atoms held. Those are the states that were stable in r²SCAN or might become so, and the hybrid hasn't tested any other charge. The valence-band top is the perfect cell's highest level, moved by r²SCAN's step from its k-point to the true top, and the gap of 5.1 eV is HSE06's by our DFT code.", "As the Fermi level rises through the gap, the defect's charge goes from +3 to +1, then −1. (+3/+1) lies 2.73 eV above the valence-band top and 2.36 eV below the conduction-band bottom. It takes more than one electron at once (negative U), and there the charge +2 lies 0.43 eV higher. (+1/−1) lies 3.20 eV above the valence-band top and 1.89 eV below the conduction-band bottom. It takes more than one electron at once (negative U), and there the charge 0 lies 0.24 eV higher.", "Counting from the valence-band top, the study from r²SCAN's energies, in the same gap, has (+3/+1) at 2.63 eV; (+1/−1) at 3.10 eV.", "At a charge of −1, it has 3 La at 2.67 to 2.78 Å and 6 O at 2.88 to 3.20 Å, where F had 3 La at 2.44 to 2.51 Å and 8 O at 2.68 to 3.34 Å (of which 2 O are now 3.35 to 3.41 Å away), and lies 0.5 Å off the site. At a charge of +1, it has 2 O at 1.68 to 2.65 Å, where F had 3 La at 2.44 to 2.51 Å and 6 O at 2.68 to 2.95 Å (of which 3 La are now 3.01 to 3.30 Å away and 4 O are now 3.32 to 4.27 Å away), and lies 1.5 Å off the site. At a charge of +3, it has 3 O at 1.61 to 2.68 Å, where F had 3 La at 2.44 to 2.51 Å and 6 O at 2.68 to 2.95 Å (of which 3 La are now 3.22 to 3.83 Å away and 4 O are now 3.17 to 4.87 Å away), and lies 1.9 Å off the site.", "At a charge of +3, HSE06 leaves a force of 0.8 eV/Å, net of any in the perfect cell, on an atom, so that state might gain up to some tenths of an eV by relaxing.", "At a charge of +3 and +1 at least one starting structure didn't settle, or rearranged the whole cell, and is left out.", "No charge more positive than +3 was calculated, though it may reach one, so a level may be missing. Only the nearest neighbours are listed, so longer bonds may be left out."], "on_the_method": {"known_error": "Only two deep acceptors' levels were checked, which were 0.06 and 0.13 eV deeper than measured."}}, "run_times": {"this_property": ["Our DFT code, r²SCAN single point (48 atoms, 18 k-points): 17 s on 16 vCPUs (AMD EPYC).", "Our DFT code, HSE06 single point with band energies (48 atoms, 8 k-points, bands at 5 k-points): 8.1 min on 32 vCPUs (AMD EPYC).", "Our DFT code, r²SCAN single point with band energies (48 atoms, 32 k-points, bands at 4 k-points): 11 s on 16 vCPUs (AMD EPYC).", "Our DFT code, r²SCAN DFPT Γ-point phonons, permittivity and Born charges with their ground state (48 atoms, 18 k-points, further k-points of its own for the field's response): 5.0 min on 16 vCPUs (AMD EPYC).", "pydefect, finite-size charge corrections, 21 runs: 2 to 4 s each on 4 vCPUs, summing to 52 s.", "Its runs, timed or not, include those on the perfect crystal, and the semilocal search for the defect's structures."]}}